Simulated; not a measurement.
{"formula": "BaTe", "space_group": "P6_3/mmc", "property": "point defect", "of": {"defect": "interstitial H"}, "method": {"name": "HSE06 supercell at one k-point, with the atoms held where r²SCAN+rVV10 left them after a search in PBEsol, and corrected for its size", "program": "VASP 6.6.1, with our DFT code for the band gap and the permittivities, and pydefect 0.10.1 for the correction", "known_error": "Hydrogen's levels were 0.09 eV from measured ones on average in eight semiconductors."}, "notes": ["Charges from +1 to −1 were calculated, in a supercell of 48 atoms whose images lie 9.6 Å apart. There, at one mean-value k-point, away from Γ, VASP relaxed ten defect structures with PBEsol, and then, with r²SCAN+rVV10, the best at each charge that the defect held. A relaxation stops, often at its first step in the second functional, once it is predicted to gain under 4 meV more in the first or 8 meV in the second, and that gain is counted. One that runs out of steps may have up to 50 meV left. The size correction (after Kumagai and Oba) uses a static permittivity of 9.3 to 13.2 by axis.", "Only the nearest neighbours are listed, so longer bonds may be left out.", "The remaining notes are on the crystal's structure and ground state.", "The gap in r²SCAN+rVV10 is typically 20 to 30% too narrow, by our tests."], "structure": {"cell": {"a": 4.803, "c": 8.586}, "sites": [["Ba", "2c", "1/3", "2/3", 0.25], ["Te", "2a", 0, 0, 0]], "relaxed_in": "r²SCAN+rVV10", "starting_structure": "a calculated one from the Alexandria database"}, "values": {"host_band_gap_eV": 2.01, "stable_charges": [1, -1], "transition_levels": [{"charges": "+1/-1", "above_valence_band_eV": 0.8, "below_conduction_band_eV": 1.21}]}, "ground_state": {"method": "r²SCAN+rVV10", "program": "our DFT code", "energy_above_hull_meV_per_atom": 79, "magnetic_order": "none"}, "notes_on_the_results": {"notes": ["VASP then ran HSE06 on four of the defect's structures and on the perfect cell, with the atoms held. Those are the states that were stable in r²SCAN or might become so, and the hybrid hasn't tested any other charge. The valence-band top is the perfect cell's highest level, moved by r²SCAN's step from its k-point to the true top, and the gap of 2.0 eV is HSE06's by our DFT code. These values leave out spin–orbit coupling, which narrows the ground state's gap by 0.09 eV.", "As the Fermi level rises through the gap, the defect's charge goes from +1 to −1. (+1/−1) lies 0.80 eV above the valence-band top and 1.21 eV below the conduction-band bottom. It takes more than one electron at once (negative U), and there the charge 0 lies 0.55 eV higher.", "Counting from the valence-band top, the study from r²SCAN+rVV10's energies, in the same gap, has (+1/−1) at 0.73 eV.", "At a charge of +1, it has 1 Te at 1.82 Å. At a charge of −1, it has 3 Ba at 2.57 to 2.60 Å.", "The remaining notes are on the crystal's structure and ground state.", "The crystal lies 79 meV per atom above another structure of this formula, a measured one (COD 9008602) in space group Fm-3m."]}, "run_times": {"this_property": ["Our DFT code, r²SCAN single point, 2 runs (4 atoms): 4 s (75 k-points) and 5 s (320 k-points) on 4 vCPUs (AMD EPYC).", "Our DFT code, r²SCAN single point with band energies, 3 runs (4 atoms): from 5 s (75 k-points, bands at 19 k-points) to 7 s (144 k-points, bands at 4 k-points) on 4 vCPUs, summing to 19 s.", "Our DFT code, HSE06 single point with band energies (4 atoms, 75 k-points, bands at 1 k-point): 20 s on 16 vCPUs (Intel Xeon).", "Our DFT code, r²SCAN DFPT Γ-point phonons, permittivity and Born charges with their ground state (4 atoms, 144 k-points, 405-point k-mesh for the density and further k-points of its own for the field's response): 99 s on 4 vCPUs (Intel Xeon).", "pydefect, finite-size charge corrections, 20 runs: 2 to 5 s each on 4 vCPUs, summing to 58 s.", "Its runs, timed or not, include those on the perfect crystal, and the semilocal search for the defect's structures."]}}